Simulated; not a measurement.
{"formula": "Y2Pd2In", "space_group": "C2/c", "property": "electric field gradients and quadrupole couplings", "method": {"name": "r²SCAN", "program": "our DFT code", "known_error": "In our tests on 74 crystals, 83 quadrupole couplings of various elements lay typically 10% from the measured ones, and within 25% four times in five, though small ones can be far off."}, "notes": ["The gradients are for atoms at rest. Vzz is the tensor's principal value of largest size. A coupling is the size of eQVzz/h, for the isotope's tabulated quadrupole moment Q (Stone, IAEA, INDC(NDS)-0833, 2021).", "Spin–orbit coupling is left out, which can move the gradients at and beside In. In our tests it moved some heavy elements' by next to nothing, and Bi's in Bi₂Se₃ by over half.", "The gradient at Pd is what is left of large parts that cancel. In our repeats of gradients over 0.3 × 10²¹ V/m² that passed our other checks, our DFT code's and VASP's sizes differed by over a quarter at 3 of 36 sites of Pd and 12 of 55 of Pt."], "caution": "Some of these results are doubtful; see the notes after them.", "structure": {"cell": {"a": 10.058, "b": 5.531, "c": 8.236, "beta": 106.05}, "sites": [["Y", "8f", 0.1495, 0.1633, 0.149], ["Pd", "8f", 0.1333, 0.3605, 0.4989], ["In", "4e", 0, 0.6868, 0.25]], "relaxed_in": "r²SCAN", "starting_structure": "a calculated one from the Alexandria database"}, "values": {"sites": {"Y": {"Vzz_1e21_V_per_m2": 3.64, "asymmetry": 0.25}, "Pd": {"Vzz_1e21_V_per_m2": 14.0, "asymmetry": 0.08, "isotope": "105Pd", "quadrupole_coupling_size_MHz": 224, "highest_NQR_line_MHz": 67.1}, "In": {"Vzz_1e21_V_per_m2": -4.75, "asymmetry": 0.46, "Vzz_axis": "at 21° to its shortest bond (to Pd)", "isotope": "115In", "quadrupole_coupling_size_MHz": 88.6, "highest_NQR_line_MHz": 14.5}}}, "ground_state": {"method": "r²SCAN", "program": "our DFT code", "energy_above_hull_meV_per_atom": 53, "magnetic_order": "none"}, "notes_on_the_results": {"notes": ["By Löwdin's projections, In's p orbital along the axis of Vzz holds 0.89 electrons, and the two across it 0.90 each on average. These counts move charge from anions to cations, so they compare only between sites with like neighbours, and to about 0.03 electron. In our tests an imbalance of under 0.2 electron followed the gradient poorly.", "At Y and Pd, a coarser mesh of k-points may change the gradient by up to a quarter, or by 0.04 × 10²¹ V/m² where it is small.", "The remaining notes are on the crystal's structure and ground state.", "The crystal lies 53 meV per atom above another structure of this formula, one from the Materials Project in space group P4/mbm."]}, "run_times": {"this_property": ["Our DFT code, r²SCAN single point with electric field gradients, 2 runs (10 atoms): 20 s (1,920 k-points) and 25 s (1,008 k-points) on 16 vCPUs.", "Our DFT code, r²SCAN single point (10 atoms, 405 k-points): 22 s on 16 vCPUs (Intel Xeon).", "Together these used 18 vCPU-minutes."]}}